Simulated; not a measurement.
{"reaction": "[Co(H₂O)₆]³⁺ + HPO₄²⁻ ⇌ [Co(HPO₄)(H₂O)₅]⁺ + H₂O", "what": "Binding of HPO₄²⁻, to give Co(III) with 1 × phosphate, at a net charge of +1", "ligand": {"name": "phosphate", "as_a_neutral_molecule": "H₃PO₄", "SMILES_without_its_movable_protons,_and_with_its_donors_numbered": "[O-:1]P([O-:2])([O-:3])=[O:4]"}, "about": "An equilibrium in water at 25 °C and infinite dilution, of the sort that decides what wet etches, cleans and polishes dissolve and keep in solution. A complex here has one central atom, and is given in its lowest form found, with whatever number of bound waters that has. Ions and ligands are crossed to fill series, so many of these species would really precipitate, polymerise or react further, or form too slowly to be seen, and none of that is considered.", "series": ["Binding of HPO₄²⁻, to give M(III) with 1 × phosphate, at a net charge of +1", "Binding of L, with a charge of −2, to give Co(III) with 1 × L, at a net charge of +1", "Binding of HPO₄²⁻, to give Co(III) with n × phosphate, at a net charge of +3 − 2n"], "method": {"solvent": "There are two models of the water, both inside a continuum. The fuller one gives each solute 12 explicit outer waters, beyond any that are bound to its centre. The other has no outer waters. The continuum has no hydrogen bonds, and hydrates small or highly charged ions too weakly, so without outer waters a reaction that neutralises charge is often too favourable by many powers of ten.", "structures": "The learned potential OrbMol-v2, with a cheap continuum and corrections from DFT, searched the number of bound waters, the donors, the protons' places, the shape and the conformation. The lowest forms were then relaxed in B3LYP-D4 by PySCF, in C-PCM water with SMD's radii, with def2-SVP on H to F, def2-TZVP on heavier atoms (less the main groups' f functions), and diffuse functions on N, chalcogens and halogens. They were ranked by their free energy in ωB97M-V, the main method, less 8 kJ/mol for each bound water, which is our estimate of its gain from outer waters. The lowest was given outer waters, as were any close second and any likely form with one or two more bound waters, which may last only among outer ones. The lowest of those was then taken, by that method and the potential's vibrations, or by DFT's own where those were in doubt. It's used in every method. The model with no outer waters uses the form from which that cluster was begun, which needn't be its own lowest. Except under its clusters, a species is described below as it is with no outer waters.", "outer_waters": "The learned potential searched about 250 arrangements of the outer waters on that form, and B3LYP-D4 relaxed the whole of the likeliest cluster in which the solute keeps its protons and ligands. Its vibrations are from one-sided differences of DFT's forces, less the potential's estimate of their anharmonic error. A solute X has the chemical potential of X(H₂O)₁₂, less that of (H₂O)₁₂ at a twelfth of the liquid's concentration. One minimum so stands for the liquid's many arrangements. Bound waters may come off as it relaxes, which leaves more than 12 outer ones, and those further ones are subtracted at water's own chemical potential. The solute's conformation isn't searched again among the waters, so it may keep an inner hydrogen bond that they would really open. A free ligand, or an ion with only water's ligands, usually has the mean of two or three independent searches. Any CCSD(T) value with outer waters is ωB97M-V's, plus what CCSD(T) changes in the reaction without them, in which each proton is for this counted as H₃O⁺ less H₂O. There is none if a species has another form among the waters.", "free_energies": "All methods share the terms for nuclear motion: a rigid rotor with B3LYP-D4's unscaled harmonic vibrations, from differences of its forces, with Grimme's free-rotor entropy for modes under about 100 cm⁻¹. Small imaginary wavenumbers, which waters' nearly free turns often give, count as real. The terms include the spin's multiplicity and the symmetry number, which for a complex and its clusters is that of its donors on the nearest ideal polyhedron, halved if it's chiral and its ligand isn't. A linear complex has the whole molecule's, if that is larger. Other forms, conformers and orbital degeneracy aren't counted. Solutes are at 1 mol/L, and water is the pure liquid.", "stand_ins": "So it searched again, with a closed-shell element standing in for the centre, for the forms of [Co(HPO₄)(H₂O)₅]⁺. DFT relaxed both results with the real element, and the second was taken if it was clearly lower or a new form.", "energies": "Final energies are single points by PySCF, in the def2-TZVPD basis with density fitting, in SMD's continuum of water at 25 °C, with SMD18's radii for Br and I and at least 2 Å for each metal. Elements past Kr have def2's scalar-relativistic core potentials, and there is no other relativity, no spin–orbit coupling and no counterpoise correction. The second continuum is C-PCM, with 1.2 times the van der Waals radii (1.32 Å for H, and at least 2.4 Å for metals) and no surface tensions. The values in a vacuum are on the same structures. There most ions with two or more negative charges don't bind their last electrons, which only the basis holds in. CCSD(T) is a composite estimate of its basis limit in a vacuum, with ωB97M-V's solvation energy added: Hartree–Fock in quadruple zeta, MP2's correlation extrapolated from triple and quadruple zeta (both by PySCF), and Psi4's DLPNO-CCSD(T) less its local MP2 in triple zeta, with its normal cut-offs, but for a tight one on pairs and looser ones on triples. The bases are jun-cc-pV(n+d)Z for H, B to F and Al to Cl, cc-pwCVnZ for the d block, and aug-cc-pwCVnZ less its highest diffuse shell for the heavier p block, with core potentials from Cu on. The d block's outer cores and the heavier p block's d shells are correlated, and other cores are frozen. On 14 small reactions of ours, the local approximation was 0.014 eV (0.6% of their mean size) from canonical CCSD(T) on average, and at most 0.04 eV (3%), and bound every complex a little too weakly.", "water": "With outer waters, a water molecule's chemical potential is the step from (H₂O)₁₂ to (H₂O)₁₃, by the means of about 16 searches of each. Without them, it's that of one molecule in the continuum, at 55.34 mol/L.", "properties": "Charges, spins and Wiberg's bond orders are of ωB97M-V's orbitals in SMD, in intrinsic atomic orbitals that are built on the free atoms' Hartree–Fock orbitals. The frontier levels are that calculation's too, where the lowest empty one is often a diffuse state, and the dipole is about the centre of mass.", "tests": "Of 464 species that were searched again with twice the starts, 13 came out over 14 kJ/mol lower with outer waters, which is 2.5 powers of ten in a constant, and 13 as much higher. The largest fall was 25 kJ/mol. Of 925 searches of outer waters on ions that had several, 1 ended over 25 kJ/mol above their middle one, or the lower of two. Such a stray is left out, but wouldn't be noticed in a complex with a ligand, which nearly always has only one. In 189 reactions with no outer waters, ωB97M-V/def2-QZVPPD was 2.9 kJ/mol from the main method on average (4.2% of their free energies' mean size). In 189 reactions with no outer waters, ωB97M-V by Psi4 was 0.9 kJ/mol from the main method on average (1.3% of their free energies' mean size).", "runs": "The runs below include those on rival forms, whose warnings needn't apply to the forms that are used."}, "results": [{"model": "with 12 outer waters", "equation": "[Co(H₂O)₆]³⁺ + HPO₄²⁻ ⇌ [Co(HPO₄)(H₂O)₅]⁺ + H₂O", "known_error": "Against 553 binding constants that were measured, or follow from measured constants, ωB97M-V's values with 12 outer waters were 2.5 powers of ten off on average (50% of their mean size), with a mean error of +1.8. The other methods' average misses were: PBE0-D3(BJ) 3.3, r²SCAN-D4 2.9, CCSD(T) 2.5 (on 131). Between like-charged cases that differ only in the ion or the ligand, the 2741 changes were off by 67% of their measured mean size, and 92% of the 1754 of a power of ten or more had the right sign. Within one oxidation state, the 2708 changes were off by 67% of their measured mean size, and 92% of the 1736 of a power of ten or more had the right sign. The check of ωB97M-V, whose marks were 2 powers of ten, 50% and 85%, was missed. For the 270 with a ligand that we class, like this one, as binding by one donor, the mean error was +0.3, with a standard deviation of 1.9. For the 22 with this case's charges, the mean error was +1.6, with a standard deviation of 1.7. For the 2 with this ion, the mean error was +4.0. For the 30 with this ligand, the mean error was −0.5, with a standard deviation of 2.0.", "scatter": "Independent searches of one solute's outer waters scatter by about 6 kJ/mol, which here is a standard deviation of about 1.3 in the value.", "log₁₀ K of binding": {"ωB97M-V": 9.2, "PBE0-D3(BJ)": 9.9, "r²SCAN-D4": 9.8, "CCSD(T)": 11.6}, "agreement": "The 4 methods agree in sign, and span 2.4, or 26% of ωB97M-V's value. They share the structures and the model of the water, whose errors aren't in that spread."}, {"model": "with no outer waters", "equation": "[Co(H₂O)₆]³⁺ + HPO₄²⁻ ⇌ [Co(HPO₄)(H₂O)₅]⁺ + H₂O", "known_error": "Against 553 binding constants that were measured, or follow from measured constants, ωB97M-V's values with no outer waters were 9.3 powers of ten off on average (185% of their mean size), with a mean error of +9.3. The other methods' average misses were: PBE0-D3(BJ) 10.0, r²SCAN-D4 10.1, LC-ωPBE-D3(BJ) 10.4, CCSD(T) 9.1 (on 188). Between like-charged cases that differ only in the ion or the ligand, the 2741 changes were off by 121% of their measured mean size, and 93% of the 1754 of a power of ten or more had the right sign. Within one oxidation state, the 2708 changes were off by 120% of their measured mean size, and 93% of the 1736 of a power of ten or more had the right sign. The check of ωB97M-V, whose marks were 2 powers of ten, 50% and 85%, was missed. For the 270 with a ligand that we class, like this one, as binding by one donor, the mean error was +6.9, with a standard deviation of 5.1. For the 22 with this case's charges, the mean error was +14.4, with a standard deviation of 6.3. For the 2 with this ion, the mean error was +27.5. For the 30 with this ligand, the mean error was +6.5, with a standard deviation of 3.8.", "log₁₀ K of binding": {"ωB97M-V": 26.3, "PBE0-D3(BJ)": 28.2, "r²SCAN-D4": 29.0, "LC-ωPBE-D3(BJ)": 27.1, "CCSD(T)": 28.8}, "agreement": "The 5 methods agree in sign, and span 2.7, or 10% of ωB97M-V's value. They share the structures and the model of the water, whose errors aren't in that spread.", "in_another_continuum": {"ωB97M-V in C-PCM": 44.1}}], "free_energy's_parts_kJ_per_mol": {"ωB97M-V energy in a vacuum": -2712.4, "ωB97M-V SMD solvation": 2547.7, "B3LYP-D4 nuclear motion, with spin and symmetry": 14.5, "total with no outer waters": -150.2, "ωB97M-V change to the model with outer waters": 97.8, "total with 12 outer waters": -52.4}, "species": [{"species": "[Co(H₂O)₆]³⁺", "spin": "singlet", "spins_tried": ["singlet", "quintet"], "coordination_number": 6, "shape": "octahedral", "bonds_to_the_centre": [{"donor": "H₂O", "B3LYP-D4_lengths_Å": [1.91, 1.91, 1.911, 1.911, 1.911, 1.911], "ωB97M-V_bond_orders": [0.37, 0.37, 0.37, 0.37, 0.37, 0.36]}], "ωB97M-V_charges_e": {"Co": 1.54, "H₂O, on average": 0.24}, "most_positive_proton": {"on": "O", "ωB97M-V_charge_e": 0.46, "B3LYP-D4_bond_length_Å": 0.976}, "ωB97M-V_levels_eV": {"highest filled": -13.419, "lowest empty": -1.628}, "ωB97M-V_dipole_D": 0.04, "ωB97M-V_SMD_solvation_energy_kJ_per_mol": -2060.3, "CCSD_T1_diagnostic": 0.0243, "B3LYP-D4_zero_point_energy_kJ_per_mol": 414.8, "B3LYP-D4_symmetric_stretch_of_the_bonds_to_the_centre_cm⁻¹": 479, "symmetry_number": 24, "searched": {"relaxations by the learned potential": 660, "constitutions ranked by DFT": 13, "forms that DFT began to relax": 17}, "other_forms": [{"form": "[Co(H₂O)₆]³⁺", "spin": "quintet", "shape": "octahedral", "donors": {"H₂O": 6}, "free_energy_above_it_with_no_outer_waters_kJ_per_mol": {"ωB97M-V": 48.0, "PBE0-D3(BJ)": 7.3, "r²SCAN-D4": 40.2, "LC-ωPBE-D3(BJ)": 44.9}}], "its_clusters_with_outer_waters": [{"hydrogen_bonds_given_to_the_outer_waters": 12, "hydrogen_bonds_taken_from_them": 1, "ωB97M-V_charge_on_them_e": 1.0, "B3LYP-D4_bonds_to_the_centre_Å": {"H₂O": [1.903, 1.908, 1.917, 1.922, 1.932, 1.935]}, "ωB97M-V_chemical_potential_less_that_with_no_outer_waters_kJ_per_mol": -106.9}, {"hydrogen_bonds_given_to_the_outer_waters": 12, "hydrogen_bonds_taken_from_them": 2, "ωB97M-V_charge_on_them_e": 1.0, "B3LYP-D4_bonds_to_the_centre_Å": {"H₂O": [1.906, 1.911, 1.916, 1.928, 1.935, 1.939]}, "ωB97M-V_chemical_potential_less_that_with_no_outer_waters_kJ_per_mol": -105.2}, {"hydrogen_bonds_given_to_the_outer_waters": 12, "hydrogen_bonds_taken_from_them": 0, "ωB97M-V_charge_on_them_e": 1.06, "B3LYP-D4_bonds_to_the_centre_Å": {"H₂O": [1.906, 1.91, 1.916, 1.918, 1.925, 1.927]}, "ωB97M-V_chemical_potential_less_that_with_no_outer_waters_kJ_per_mol": -120.7}]}, {"species": "HPO₄²⁻", "spin": "singlet", "the_ligands'_movable_protons_are_on": {"phosphoryl O": 1}, "most_positive_proton": {"on": "O", "ωB97M-V_charge_e": 0.405, "B3LYP-D4_bond_length_Å": 0.97}, "ωB97M-V_most_negative_donor's_charge_e": -1.22, "ωB97M-V_levels_eV": {"highest filled": -8.876, "lowest empty": 1.12}, "ωB97M-V_dipole_D": 5.08, "ωB97M-V_SMD_solvation_energy_kJ_per_mol": -1017.7, "CCSD_T1_diagnostic": 0.0162, "B3LYP-D4_zero_point_energy_kJ_per_mol": 65.9, "symmetry_number": 1, "searched": {"relaxations by the learned potential": 176, "constitutions ranked by DFT": 1, "forms that DFT began to relax": 3}, "its_clusters_with_outer_waters": [{"hydrogen_bonds_given_to_the_outer_waters": 1, "hydrogen_bonds_taken_from_them": 10, "ωB97M-V_charge_on_them_e": -0.66, "ωB97M-V_chemical_potential_less_that_with_no_outer_waters_kJ_per_mol": -61.8}, {"hydrogen_bonds_given_to_the_outer_waters": 1, "hydrogen_bonds_taken_from_them": 8, "ωB97M-V_charge_on_them_e": -0.56, "ωB97M-V_chemical_potential_less_that_with_no_outer_waters_kJ_per_mol": -60.8}, {"hydrogen_bonds_given_to_the_outer_waters": 1, "hydrogen_bonds_taken_from_them": 10, "ωB97M-V_charge_on_them_e": -0.68, "ωB97M-V_chemical_potential_less_that_with_no_outer_waters_kJ_per_mol": -68.3}]}, {"species": "[Co(HPO₄)(H₂O)₅]⁺", "spin": "singlet", "spins_tried": ["singlet", "quintet"], "coordination_number": 6, "shape": "octahedral", "opposite_each_other": ["H₂O and H₂O", "H₂O and H₂O", "H₂O and phosphoryl O of HPO₄"], "bonds_to_the_centre": [{"donor": "phosphoryl O of HPO₄", "B3LYP-D4_lengths_Å": [1.871], "ωB97M-V_bond_orders": [0.49]}, {"donor": "H₂O", "B3LYP-D4_lengths_Å": [1.915, 1.916, 1.93, 1.935, 1.953], "ωB97M-V_bond_orders": [0.38, 0.39, 0.33, 0.33, 0.29]}], "ωB97M-V_charges_e": {"Co": 1.5, "HPO₄": -1.37, "H₂O, on average": 0.17}, "the_ligands'_movable_protons_are_on": {"phosphoryl O": 1}, "most_positive_proton": {"on": "O", "ωB97M-V_charge_e": 0.452, "B3LYP-D4_bond_length_Å": 0.975}, "ωB97M-V_levels_eV": {"highest filled": -10.212, "lowest empty": -0.863}, "ωB97M-V_dipole_D": 21.8, "ωB97M-V_SMD_solvation_energy_kJ_per_mol": -499.6, "CCSD_T1_diagnostic": 0.0264, "B3LYP-D4_zero_point_energy_kJ_per_mol": 415.6, "symmetry_number": 4, "searched": {"relaxations by the learned potential": 1540, "constitutions ranked by DFT": 115, "forms that DFT began to relax": 32}, "other_forms": [{"form": "[Co(H₂PO₄)(OH)(H₂O)₄]⁺", "spin": "singlet", "shape": "octahedral", "donors": {"phosphoryl O of H₂PO₄": 1, "H₂O": 4, "OH": 1}, "the_ligands'_movable_protons_are_on": {"phosphoryl O": 2}, "free_energy_above_it_with_no_outer_waters_kJ_per_mol": {"ωB97M-V": -10.3, "PBE0-D3(BJ)": -8.5, "r²SCAN-D4": -9.8, "LC-ωPBE-D3(BJ)": -9.0}}, {"form": "[Co(H₂PO₄)(OH)(H₂O)₄]⁺", "spin": "quintet", "shape": "octahedral", "donors": {"phosphoryl O of H₂PO₄": 1, "OH": 1, "H₂O": 4}, "the_ligands'_movable_protons_are_on": {"phosphoryl O": 2}, "free_energy_above_it_with_no_outer_waters_kJ_per_mol": {"ωB97M-V": 10.9, "PBE0-D3(BJ)": -22.8, "r²SCAN-D4": 7.5, "LC-ωPBE-D3(BJ)": 9.7}}], "B3LYP-D4_harmonic_wavenumbers_cm⁻¹": "58 70 123 150 152 173 192 198 206 210 236 253 269 281 297 305 340 405 410 423 436 456 467 478 490 494 516 550 602 615 665 670 784 798 811 837 850 919 925 984 1031 1102 1156 1170 1568 1594 1598 1600 1628 2610 2674 3693 3698 3709 3746 3748 3751 3764 3770 3780", "B3LYP-D4_atoms_Å": "Co 0.000 0.000 0.000; O -1.711 0.616 0.440; P -2.034 1.051 1.922; O -1.157 2.226 2.298; O -1.930 -0.164 2.822; O -3.537 1.597 1.865; O 0.858 1.439 0.929; O -0.168 1.018 -1.631; O -0.790 -1.497 -0.938; O 1.753 -0.669 -0.541; O 0.095 -1.114 1.555; H 0.927 -0.980 2.043; H 0.656 1.440 -1.937; H -0.869 -2.270 -0.349; H 1.760 -1.049 -1.438; H 0.152 1.902 1.518; H -1.700 -1.286 -1.217; H -4.214 0.904 1.785; H -0.817 1.735 -1.505; H -0.672 -0.870 2.192; H 1.202 2.117 0.320; H 2.462 -0.002 -0.525", "forms_compared_with_outer_waters": {"about": "Each is from its own search, and as DFT left it. Their free energies are by ωB97M-V and the learned potential's vibrations, and are unsure by about 10 kJ/mol. ", "forms": [{"form": "[Co(HPO₄)(H₂O)₅]⁺", "spin": "singlet", "shape": "octahedral", "donors": {"phosphoryl O of HPO₄": 1, "H₂O": 5}, "the_ligands'_movable_protons_are_on": {"phosphoryl O": 1}, "free_energy_kJ_per_mol": 0}, {"form": "[Co(H₂PO₄)(OH)(H₂O)₄]⁺", "spin": "singlet", "shape": "octahedral", "donors": {"phosphoryl O of H₂PO₄": 1, "H₂O": 4, "OH": 1}, "the_ligands'_movable_protons_are_on": {"phosphoryl O": 2}, "free_energy_kJ_per_mol": 18}]}, "its_clusters_with_outer_waters": [{"hydrogen_bonds_given_to_the_outer_waters": 9, "hydrogen_bonds_taken_from_them": 5, "ωB97M-V_charge_on_them_e": 0.55, "B3LYP-D4_bonds_to_the_centre_Å": {"phosphoryl O of HPO₄": [1.895], "H₂O": [1.919, 1.924, 1.93, 1.931, 1.933]}, "ωB97M-V_chemical_potential_less_that_with_no_outer_waters_kJ_per_mol": -85.8}], "the_first_cluster's_B3LYP-D4_atoms_Å": "Co 0.000 0.000 0.000; O -1.821 0.455 0.256; P -2.367 1.150 1.551; O -1.714 2.515 1.699; O -2.153 0.216 2.735; O -3.913 1.367 1.270; O 0.623 1.684 0.675; O -0.250 0.714 -1.777; O -0.546 -1.721 -0.684; O 1.841 -0.464 -0.362; O 0.146 -0.742 1.769; H 0.827 -0.264 2.330; H 0.609 0.855 -2.253; H -0.742 -2.391 0.046; H 1.990 -1.446 -0.247; H -0.146 2.181 1.064; H -1.406 -1.617 -1.159; H -4.400 0.505 1.061; H -0.673 1.612 -1.688; H -0.713 -0.549 2.244; H 1.025 2.273 -0.026; H 2.488 -0.006 0.276; O -1.249 3.203 -1.303; H -1.558 3.162 -0.377; H -1.989 3.572 -1.809; O -3.119 -1.079 -1.485; H -3.295 -0.692 -2.356; H -2.782 -0.339 -0.921; O 0.004 2.649 3.877; H 0.402 3.533 3.861; H -0.652 2.649 3.138; O 1.743 0.621 3.390; H 1.151 1.394 3.603; H 1.939 0.189 4.236; O 3.525 0.673 1.271; H 3.647 1.619 1.012; H 2.992 0.708 2.097; O 1.590 3.325 -1.204; H 1.875 2.677 -1.883; H 0.675 3.577 -1.440; O 2.254 1.059 -2.684; H 2.600 0.768 -3.542; H 2.497 0.372 -2.031; O 3.736 3.350 0.606; H 4.541 3.605 0.132; H 3.007 3.492 -0.033; O -5.006 -0.968 0.666; H -4.500 -1.528 1.299; H -4.558 -1.124 -0.192; O -3.234 -2.221 2.403; H -2.843 -1.331 2.622; H -3.546 -2.592 3.242; O 2.235 -3.064 0.062; H 2.753 -3.519 -0.620; H 1.372 -3.508 0.053; O -1.205 -3.521 1.110; H -1.939 -3.102 1.629; H -0.502 -3.684 1.757"}], "run_times": ["a search by a learned potential (OrbMol-v2, with a cheap continuum), with single points by B3LYP-D4 in C-PCM water in PySCF, 5 runs (3 to 22 atoms): 18 to 264 s each on 8 vCPUs (AMD EPYC, Intel Xeon).", "relaxation of the likeliest forms by B3LYP-D4 in C-PCM water, in PySCF, 5 runs (19 to 22 atoms): 275 to 1,758 s each on 8 vCPUs (AMD EPYC, Intel Xeon).", "a search by a learned potential (OrbMol-v2, with a cheap continuum), with single points and forces by B3LYP-D4 in C-PCM water in PySCF, 2 runs (19 to 22 atoms): 164 to 207 s each on 8 vCPUs (AMD EPYC, Intel Xeon).", "relaxation of the likeliest forms by B3LYP-D4 in C-PCM water, in PySCF, 2 runs (3 to 6 atoms): 17 to 89 s each on 4 vCPUs (AMD EPYC, Intel Xeon).", "vibrations by B3LYP-D4 in C-PCM water, in PySCF, 2 runs (3 to 6 atoms): 5 to 32 s each on 4 vCPUs (AMD EPYC).", "def2-TZVPD single points in PySCF, in four functionals in SMD water, and in ωB97M-V also in C-PCM and a vacuum, 24 runs (3 to 22 atoms): 11 to 3,908 s each on 4 vCPUs (AMD EPYC, Intel Xeon).", "vibrations by B3LYP-D4 in C-PCM water, in PySCF, 5 runs (19 to 22 atoms): 277 to 886 s each on 16 vCPUs (AMD EPYC, Intel Xeon).", "a search of outer waters by a learned potential (OrbMol-v2, with a cheap continuum), 8 runs (42 to 58 atoms): 477 to 1,397 s each on 32 vCPUs (AMD EPYC, Intel Xeon).", "relaxation with outer waters by B3LYP-D4 in C-PCM water, in PySCF, 8 runs (42 to 58 atoms): 444 to 1,724 s each on 16 vCPUs (AMD EPYC, Intel Xeon).", "vibrations with outer waters by B3LYP-D4 in C-PCM water, in PySCF, 12 runs (42 to 58 atoms): 1,220 to 2,629 s each on 32 vCPUs (AMD EPYC, Intel Xeon).", "def2-TZVPD single points in PySCF, in three functionals in SMD water, 6 runs (42 to 55 atoms): 458 to 1,646 s each on 16 vCPUs (AMD EPYC).", "a search by a learned potential (OrbMol-v2, with a cheap continuum), with single points by B3LYP-D4 in C-PCM water in PySCF, 2 runs (22 atoms): 324 to 966 s each on 16 vCPUs (AMD EPYC).", "a search by a learned potential (OrbMol-v2, with a cheap continuum), with single points and forces by B3LYP-D4 in C-PCM water in PySCF, 4 runs (22 atoms): 400 to 1,074 s each on 16 vCPUs (AMD EPYC, Intel Xeon).", "a search by a learned potential (OrbMol-v2, with a cheap continuum and a closed-shell stand-in for the centre), with single points and forces by B3LYP-D4 in C-PCM water in PySCF (22 atoms): 1,873 s on 16 vCPUs (Intel Xeon).", "relaxation of the likeliest forms by B3LYP-D4 in C-PCM water, in PySCF, 3 runs (22 atoms): 1,221 to 2,727 s each on 16 vCPUs (AMD EPYC, Intel Xeon).", "def2-TZVPD single points in PySCF, in three functionals in SMD water, 2 runs (58 atoms): 1,335 to 1,689 s each on 32 vCPUs (AMD EPYC, Intel Xeon)."]}